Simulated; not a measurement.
{"formula": "Ba5Ga5Pb", "space_group": "P-6m2", "property": "relaxed structure and formation energy", "method": {"name": "r²SCAN", "program": "dft", "known_error": "On alloys and other crystals with few anions or none in our tests, it missed measured formation enthalpies by 0.05 eV per atom and volumes by 1.5% on average. Its competing phases and elements may have used one too. Put on one zero, their energies agreed within 0.13 meV per atom in nine of ten, but about one magnetic run in fifty ended in another state."}, "notes": ["A learned potential took the relaxation's first steps, and DFT finished it. No distortion of lower symmetry was looked for, except any that an order of spins or orbitals brings, so the crystal may be unstable against one.", "The values with spin–orbit coupling rest on a further run, with no atom moved. All the others leave it out.", "The hull is built from a list of measured and predicted phases of these elements, in the same method. Most of those were relaxed by a learned potential and then loosely by DFT, which in a few left the potential's cell as it was.", "Without spin–orbit coupling, which lowers free atoms of Tl, Pb, Bi and Po, the cohesive energy is too high.", "A label such as Ba1 counts that element's sites, in the structure's order.", "The formation energy is relative to bcc Ba, α-Ga and fcc Pb.", "Our list of phases has no other structure of this formula, so none was compared."], "values": {"formation_energy_eV_per_atom": -0.598, "energy_above_hull_meV_per_atom": 9, "cohesive_energy_eV_per_atom": 3.07, "band_gap_eV": 0.0, "states_at_fermi_level_per_eV_per_atom": null, "unenhanced_sommerfeld_coefficient_mJ_per_K2_per_mol_of_atoms": null, "density_g_per_cm3": 5.98, "volume_Å3_per_atom": 31.37, "magnetic_order": "none", "formation_energy_with_spin_orbit_eV_per_atom": -0.604, "band_gap_with_spin_orbit_eV": 0.0, "states_at_fermi_level_with_spin_orbit_per_eV_per_atom": null, "dimensions_of_bonding": 3, "is_polar": false, "nearest_neighbours_Å": {"Ga–Ga": 2.67, "Ba–Ga": 3.47, "Ba–Pb": 3.47}, "neighbours": {"Ba1": "3 Pb at 3.47 Å, 2 Ga at 3.63 Å and 6 Ba at 4.15 Å", "Ba2": "9 Ga (3 at 3.47 and 6 at 3.53 Å), 1 Pb at 3.66 Å and 4 Ba (1 at 3.71 and 3 at 3.74 Å)", "Ba3": "6 Ga (3 at 3.61 and 3 at 3.73 Å), 7 Ba (3 at 3.74, 3 at 4.15 and 1 at 4.54 Å) and 3 Pb at 4.15 Å", "Ga1": "3 Ga at 2.67 Å and 7 Ba (3 at 3.47, 1 at 3.63 and 3 at 3.73 Å)", "Ga2": "6 Ga (2 at 2.67, 2 at 2.75 and 2 at 3.26 Å) and 6 Ba (4 at 3.53 and 2 at 3.61 Å) [distorted icosahedron]", "Pb": "11 Ba (3 at 3.47, 2 at 3.66 and 6 at 4.15 Å)"}, "lowest_mixture_of_other_formulas": [{"formula": "BaGa2", "space_group": "P6/mmm", "share_of_atoms": 0.477, "formation_energy_eV_per_atom": -0.577, "structure_is_from": "the Materials Project"}, {"formula": "Ba2Pb", "space_group": "Pnma", "share_of_atoms": 0.273, "formation_energy_eV_per_atom": -0.745, "structure_is_from": "the Materials Project"}, {"formula": "Ba5Ga6", "space_group": "P6_3/mcm", "share_of_atoms": 0.25, "formation_energy_eV_per_atom": -0.515, "structure_is_from": "the Materials Project"}], "energy_above_that_mixture_meV_per_atom": 9}, "structure": {"cell": {"a": 6.01, "c": 11.031}, "sites": [["Ba", "1a", 0, 0, 0], ["Ba", "2h", "1/3", "2/3", 0.3318], ["Ba", "2i", "2/3", "1/3", 0.2058], ["Ga", "2g", 0, 0, 0.329], ["Ga", "3k", 0.8191, 0.1809, 0.5], ["Pb", "1c", "1/3", "2/3", 0]], "relaxed_in": "r²SCAN", "before_relaxation": {"source": "a calculated one from the Materials Project", "space_group": "P-6m2", "cell": {"a": 6.029, "c": 11.069}, "sites": [["Ba", "1a", 0, 0, 0], ["Ba", "2h", "1/3", "2/3", 0.3316], ["Ba", "2i", "2/3", "1/3", 0.2053], ["Ga", "2g", 0, 0, 0.3291], ["Ga", "3k", 0.8192, 0.1808, 0.5], ["Pb", "1c", "1/3", "2/3", 0]]}}, "notes_on_the_results": {"notes": ["The relaxed crystal is itself among the listed phases, one from the Materials Project, and the Materials Project or the COD lists a sample in its space group.", "No moments survive from a start with parallel spins.", "No value is given for the states at the Fermi level or the Sommerfeld coefficient, since the k-mesh may be too coarse for them."]}, "run_times": {"relaxation_and_ground_state": ["r²SCAN single point, 4 runs (11 atoms): from 19 s (144 k-points, light settings) to 32 s (144 k-points, spin-polarised, light settings) on 4 vCPUs (AMD EPYC), summing to 1.9 min.", "r²SCAN relaxation (11 atoms, 144 k-points, 5 steps): 14 s on 16 vCPUs (AMD EPYC).", "r²SCAN single point with band energies (11 atoms, 196 k-points, bands at 84 k-points): 20 s on 16 vCPUs (AMD EPYC).", "r²SCAN single point with density of states (11 atoms, 75 k-points, 600-point k-mesh for the density of states): 32 s on 4 vCPUs (AMD EPYC).", "r²SCAN+SOC single point with density of states (11 atoms, 75 k-points, 600-point k-mesh for the density of states): 38 s on 16 vCPUs (AMD EPYC).", "Together these used 29 vCPU-minutes."]}}